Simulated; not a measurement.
{"formula": "Ag2Se", "space_group": "P4/nmm", "property": "effective masses", "method": {"name": "r²SCAN+rVV10 without spin–orbit coupling or phonons, as the bare bands' conductivity masses, averaged over each edge's carriers at 300 K", "program": "The DFT code and BoltzTraP2 26.3.1"}, "notes": ["A carrier's mass is the harmonic mean over directions.", "The distance to the next band is the least at one k-point, among the states within 0.1 eV of the edge.", "Spin–orbit coupling splits a degenerate valence top, and can make the holes' density-of-states mass lighter.", "The remaining notes are on the crystal's structure and ground state.", "r²SCAN+rVV10 puts Cu's and Ag's filled d levels too high, so such a compound's gap is typically 0.6 to 1.1 eV too narrow, and can close."], "caution": "Some of these results are doubtful; see the notes after them.", "structure": {"origin_choice": 2, "cell": {"a": 5.79, "c": 4.157}, "sites": [["Ag", "4d", 0, 0, 0], ["Se", "2c", 0.25, 0.25, 0.3687]], "relaxed_in": "r²SCAN+rVV10", "starting_structure": "a guess, made by putting other elements into another crystal's structure, and relaxing or resizing it with learned potentials"}, "values": {"electron_mass_mₑ": 0.21, "electron_masses_by_direction_mₑ": {"in the ab plane": 0.15, "along c": 0.89}, "electron_density_of_states_mass_mₑ": 0.27, "effective_density_of_conduction_states_at_300_K_per_cm3": 3.4e+18, "conduction_bottom_at": "Γ", "distance_to_the_next_conduction_band_eV": 0.7, "hole_mass_mₑ": 0.41, "hole_masses_by_direction_mₑ": {"in the ab plane": 0.38, "along c": 0.51}, "hole_density_of_states_mass_mₑ": 0.72, "effective_density_of_valence_states_at_300_K_per_cm3": 1.5e+19, "valence_top_at": "Z", "distance_to_the_next_valence_band_eV": 0.0}, "measured": ["Measured on Ag2Se (P212121): electron mass 0.1 m_e (in equilibrium with selenium).", "Measured on Ag2Se (P212121): electron mass 0.19 m_e (in equilibrium with silver).", "Measured on Ag2Se (P212121): electron mass 0.12 m_e.", "Measured on Ag2Se (P212121): electron mass 0.32 m_e.", "Measured on Ag2Se (P212121): hole mass 0.54 m_e."], "ground_state": {"method": "r²SCAN+rVV10", "program": "dft", "energy_above_hull_meV_per_atom": 50, "magnetic_order": "none"}, "notes_on_the_results": {"notes": ["Two bands meet at the valence top, to within 5 meV.", "The gap of these bands, 0.46 eV, is well under HSE06's with spin–orbit coupling, 0.86, so a light band's mass is probably too light.", "The remaining notes are on the crystal's structure and ground state.", "The crystal's relaxation began in space group P2_1/m with 6 atoms in the primitive cell, and ended within 0.03 Å of the higher symmetry of space group P4/nmm.", "The crystal lies 50 meV per atom above another structure of this formula, a measured one (COD 2230972) in space group P2_12_12_1."], "on_the_method": {"known_error": "These bands' gap is far from HSE06's, which our tests don't cover, and a light band's mass can then be off by a factor of two or more."}}, "run_times": {"this_property": ["r²SCAN+rVV10 single point with band energies (6 atoms, 160 k-points, bands at 108 k-points): 16 s on 4 vCPUs (AMD EPYC).", "r²SCAN+rVV10 single point with band energies, 4 runs (6 atoms, 160 k-points): from 7 s (bands at 243 k-points) to 8 s (bands at 320 k-points) on 16 vCPUs (AMD EPYC), summing to 30 s.", "BoltzTraP2, band interpolation and Boltzmann transport (6 atoms, 3 bands, 565 irreducible k-points): 5 s on 4 vCPUs (AMD EPYC).", "Together these used 9.4 vCPU-minutes."]}}